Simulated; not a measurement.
{"formula": "Ba4PdPt3", "space_group": "Pmm2", "property": "electric field gradients and quadrupole couplings", "method": {"name": "r²SCAN", "program": "our DFT code", "known_error": "In our tests on 74 crystals, 83 quadrupole couplings of various elements lay typically 10% from the measured ones, and within 25% four times in five, though small ones can be far off."}, "notes": ["The gradients are for atoms at rest. Vzz is the tensor's principal value of largest size. A coupling is the size of eQVzz/h, for the isotope's tabulated quadrupole moment Q (Stone, IAEA, INDC(NDS)-0833, 2021). A site's number counts its element's sites in the structure's order.", "Spin–orbit coupling is left out, which can move the gradients at and beside Pt. In our tests it moved some heavy elements' by next to nothing, and Bi's in Bi₂Se₃ by over half.", "The gradient at Pd is what is left of large parts that cancel. In our repeats of gradients over 0.3 × 10²¹ V/m² that passed our other checks, our DFT code's and VASP's sizes differed by over a quarter at 3 of 36 sites of Pd and 12 of 55 of Pt."], "caution": "Some of these results are doubtful; see the notes after them.", "values": {"sites": {"Ba1": {"Vzz_1e21_V_per_m2": -5.71, "asymmetry": 0.3, "Vzz_axis": "along a", "isotope": "137Ba", "quadrupole_coupling_size_MHz": 32.6, "highest_NQR_line_MHz": 16.5}, "Ba2": {"Vzz_1e21_V_per_m2": -4.76, "asymmetry": 0.24, "Vzz_axis": "along a", "isotope": "137Ba", "quadrupole_coupling_size_MHz": 27.1, "highest_NQR_line_MHz": 13.7}, "Ba3": {"Vzz_1e21_V_per_m2": -4.58, "asymmetry": 0.48, "Vzz_axis": "along a", "isotope": "137Ba", "quadrupole_coupling_size_MHz": 26.1, "highest_NQR_line_MHz": 13.6}, "Ba4": {"Vzz_1e21_V_per_m2": 3.81, "asymmetry": 0.42, "Vzz_axis": "along b", "isotope": "137Ba", "quadrupole_coupling_size_MHz": 21.8, "highest_NQR_line_MHz": 11.2}, "Pd": {"Vzz_1e21_V_per_m2": 8.14, "asymmetry": 0.45, "isotope": "105Pd", "quadrupole_coupling_size_MHz": 130, "highest_NQR_line_MHz": 37.6}, "Pt1": {"Vzz_1e21_V_per_m2": null}, "Pt2": {"Vzz_1e21_V_per_m2": null}, "Pt3": {"Vzz_1e21_V_per_m2": null}}}, "structure": {"cell": {"a": 4.397, "b": 4.657, "c": 11.639}, "sites": [["Ba", "1a", 0, 0, 0], ["Ba", "1b", 0, 0.5, 0.2738], ["Ba", "1c", 0.5, 0, 0.4919], ["Ba", "1d", 0.5, 0.5, 0.7735], ["Pd", "1a", 0, 0, 0.702], ["Pt", "1b", 0, 0.5, 0.5642], ["Pt", "1c", 0.5, 0, 0.2099], ["Pt", "1d", 0.5, 0.5, 0.0606]], "relaxed_in": "r²SCAN", "starting_structure": "a calculated one from the Alexandria database"}, "ground_state": {"method": "r²SCAN", "program": "our DFT code", "energy_above_hull_meV_per_atom": 34, "magnetic_order": "none"}, "notes_on_the_results": {"notes": ["In 10²¹ V/m², Vzz comes out as +19.5 (asymmetry 0.67) at Pt1, +17.5 (asymmetry 0.56) at Pt2 and +18.0 (asymmetry 0.49) at Pt3. That isn't given as a value, since this run lacks the harder PAW data that we use for that element.", "At Pd, a coarser mesh of k-points may change the gradient by up to a quarter, or by 0.04 × 10²¹ V/m² where it is small."]}, "run_times": {"this_property": ["Our DFT code, r²SCAN single point with electric field gradients, 2 runs (8 atoms): 19 s (792 k-points) and 36 s (1,680 k-points) on 16 vCPUs (AMD EPYC)."]}}